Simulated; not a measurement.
{"formula": "CsLaPo2", "space_group": "R-3m", "property": "relaxed structure and formation energy", "method": {"name": "r²SCAN+rVV10", "program": "our DFT code", "known_error": "On compounds with a large volume per atom in our tests, it missed measured formation enthalpies by 0.06 eV per atom and volumes by 1.7% on average."}, "notes": ["A learned potential took the relaxation's first steps, and DFT finished it. No distortion of lower symmetry was looked for, except any that an order of spins or orbitals brings, so the crystal may be unstable against one.", "The values with spin–orbit coupling rest on a further run, with no atom moved. All the others leave it out. In our tests on six compounds, our DFT code and VASP differed by 0.01 eV per atom on average in the coupling's effect on the formation energy.", "The hull is built from a list of measured and predicted phases of these elements, in the same method. Most of those were relaxed by a learned potential and then loosely by DFT, which in a few left the potential's cell as it was.", "Without spin–orbit coupling, which lowers free atoms of Tl, Pb, Bi and Po, the cohesive energy is too high.", "The density takes Po's mass number as 209.", "Our list of phases has no other structure of this formula, so none was compared.", "Nearly all the compounds of Po from which the hull is built are copies of like elements' compounds, so a missing competing phase is likelier than usual.", "Polonium has no stable isotope, so this crystal is radioactive.", "Without spin–orbit coupling, the gap in r²SCAN+rVV10 of a compound of Pb, Bi or Po can be far wider than the real one, as it is in PbTe and Bi₂Te₃.", "With spin–orbit coupling a gap in r²SCAN+rVV10 is usually too narrow, so it needn't be nearer the real one than the gap without."], "structure": {"cell": {"a": 4.815, "c": 27.084}, "sites": [["Cs", "3a", 0, 0, 0], ["La", "3b", 0, 0, 0.5], ["Po", "6c", 0, 0, 0.2338]], "relaxed_in": "r²SCAN+rVV10", "before_relaxation": {"source": "a guess, made by putting other elements into another crystal's structure, with its cell estimated from like compounds, by learned potentials and a fit to DFT's volumes", "space_group": "R-3m", "cell": {"a": 4.805, "c": 26.938}, "sites": [["Cs", "3a", 0, 0, 0], ["La", "3b", 0, 0, 0.5], ["Po", "6c", 0, 0, 0.2339]]}}, "values": {"formation_energy_eV_per_atom": -1.505, "energy_above_hull_meV_per_atom": 0, "cohesive_energy_eV_per_atom": 3.98, "band_gap_eV": 1.67, "gap_is_direct": false, "least_direct_gap_eV": 2.16, "density_g_per_cm3": 6.32, "volume_Å3_per_atom": 45.32, "magnetic_order": "none", "formation_energy_with_spin_orbit_eV_per_atom": -1.411, "band_gap_with_spin_orbit_eV": 0.99, "least_direct_gap_with_spin_orbit_eV": 1.55, "dimensions_of_bonding": 3, "is_polar": false, "nearest_neighbours_Å": {"La–Po": 3.32, "Cs–Po": 3.87}, "neighbours": {"Cs": "6 Po at 3.87 Å and 6 Cs at 4.82 Å", "La": "6 Po at 3.32 Å [octahedron]", "Po": "3 La at 3.32 Å and 3 Cs at 3.87 Å"}, "lowest_mixture_of_other_formulas": [{"formula": "CsLa3Po5", "space_group": "Pnma", "share_of_atoms": 0.75, "formation_energy_eV_per_atom": -1.493, "structure_is_by_analogy": true}, {"formula": "Cs2Po", "space_group": "P6_3/mmc", "share_of_atoms": 0.25, "formation_energy_eV_per_atom": -1.135, "structure_is_by_analogy": true}], "energy_above_that_mixture_meV_per_atom": -101}, "notes_on_the_results": {"notes": ["The formation energy is relative to bcc Cs, double hcp La and simple cubic Po.", "The relaxed crystal is itself among the listed phases, one built by analogy with a form of CsNdTe₂.", "No moments survive from a start with parallel spins.", "The band gap is indirect, from Γ to the zone-boundary point k = (0, 0.5, 1). The least direct gap lies at the zone-boundary point k = (0, 0.5, 1). Here k is in the reciprocal axes of the conventional cell."]}, "run_times": {"relaxation_and_ground_state": ["The learned potential PET-MAD, first guess at the structure, which DFT may not use (4 atoms): 14 s on 4 vCPUs (AMD EPYC).", "Our DFT code, r²SCAN+rVV10 single point, 2 runs (4 atoms): 11 s (32 k-points) and 31 s (50 k-points, spin-polarised) on 4 vCPUs (Intel Xeon).", "Our DFT code, r²SCAN+rVV10 relaxation, 2 runs (4 atoms): 80 s (256 k-points, 5 steps) and 3.0 min (50 k-points, 13 steps) on 4 vCPUs (Intel Xeon).", "Our DFT code, r²SCAN+rVV10 single point with band energies, 3 runs (4 atoms, 50 k-points): from 10 s (bands at 22 k-points) to 23 s (bands at 56 k-points) on 4 vCPUs (Intel Xeon), summing to 50 s.", "Our DFT code, r²SCAN+rVV10+SOC single point with band energies (4 atoms, 32 k-points, bands at 10 k-points): 39 s on 4 vCPUs (Intel Xeon).", "Our DFT code, r²SCAN+rVV10+SOC single point with band energies (4 atoms, 32 k-points, with a search for the band edges over many further k-points): 54 s on 16 vCPUs (Intel Xeon).", "Together these used 41 vCPU-minutes."]}}